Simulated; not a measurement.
{"material": "amorphous Si₅₇B₄₃ oxynitride with 17% N", "nominal_atomic_percent": {"B": 16.26, "N": 10.57, "O": 51.62, "Si": 21.55}, "how_its_cells_were_made": "The learned potential PET-MAD-S 1.6 cooled 6 melts of about 100 atoms (starting temperature 4000 to 4400 K) at 110 to 120 K/ps, with its pressure corrected to DFT's, to 45% of their starting temperature, and then to 300 K in a few ps. VASP, in r²SCAN+rVV10 without spin, then relaxed each glass's atoms and volume at 0 K. Springs kept the hot anions from pairing. So fast a quench leaves more disorder than a real glass has, and the composition may really crystallise or unmix.", "cell": "Number 1 of 6. One cell's values scatter about the glass's.", "atoms_in_the_cell": {"B": 17, "N": 11, "O": 53, "Si": 22}, "structure": {"method": "A learned potential's quench, last relaxed in r²SCAN+rVV10 by our DFT code.", "cubic_cell_side_angstrom": 11.211, "positions_angstrom": {"B": [[4.54, 8.89, 5.16], [4.37, 4.51, 6.33], [6.94, 8.4, 5.45], [0.32, 9.83, 5.14], [2.18, 3.0, 0.46], [6.71, 8.05, 9.96], [0.98, 3.07, 9.53], [5.4, 10.5, 4.49], [9.32, 8.99, 4.49], [9.96, 5.99, 6.27], [10.06, 8.38, 6.82], [2.24, 9.21, 9.96], [1.92, 8.2, 3.89], [8.17, 2.12, 9.63], [9.43, 0.11, 10.82], [2.65, 10.47, 4.2], [3.54, 6.74, 4.73]], "N": [[1.58, 9.43, 4.58], [3.34, 5.97, 10.66], [2.17, 6.85, 4.52], [10.34, 8.97, 5.51], [5.99, 9.41, 5.2], [9.35, 7.06, 7.02], [2.3, 4.36, 0.98], [3.98, 10.16, 4.56], [4.5, 7.63, 4.19], [8.12, 8.12, 4.6], [6.57, 7.4, 6.55]], "O": [[1.63, 1.89, 6.3], [10.94, 6.37, 5.41], [10.26, 4.4, 1.18], [10.95, 2.97, 10.2], [1.39, 4.42, 5.65], [4.0, 8.41, 6.43], [0.53, 5.23, 3.22], [1.45, 9.86, 9.07], [0.17, 11.17, 5.29], [2.3, 0.38, 3.46], [9.11, 4.93, 10.04], [5.55, 8.63, 1.76], [1.08, 3.47, 8.22], [9.46, 11.04, 0.96], [9.54, 9.86, 3.43], [6.68, 6.61, 2.75], [3.3, 8.46, 9.5], [8.3, 8.71, 1.48], [7.22, 3.09, 10.04], [5.64, 4.11, 6.19], [5.64, 7.27, 10.34], [4.11, 5.88, 5.85], [10.97, 8.95, 1.5], [6.02, 0.3, 3.82], [1.09, 6.9, 0.77], [2.08, 2.82, 10.29], [2.2, 1.87, 1.23], [10.48, 9.05, 7.94], [5.93, 4.08, 3.63], [10.25, 2.16, 5.95], [1.99, 9.29, 0.09], [11.2, 0.47, 7.83], [3.93, 2.58, 3.03], [8.79, 2.71, 8.51], [6.87, 9.22, 10.63], [9.66, 4.65, 6.38], [6.82, 10.85, 1.36], [5.03, 4.06, 1.07], [9.26, 6.15, 2.92], [2.15, 8.37, 2.55], [0.48, 5.32, 10.23], [3.45, 3.76, 6.95], [4.49, 6.5, 8.24], [8.52, 1.03, 10.34], [7.48, 5.24, 8.07], [9.76, 3.7, 3.8], [4.18, 6.3, 1.98], [7.6, 5.52, 4.88], [7.82, 3.01, 5.36], [6.37, 2.09, 2.0], [4.34, 0.39, 1.76], [10.27, 10.61, 10.01], [7.6, 7.71, 9.0]], "Si": [[4.16, 7.1, 9.72], [6.84, 9.29, 1.03], [5.32, 3.22, 2.43], [7.95, 6.64, 3.75], [3.85, 5.14, 0.9], [1.72, 5.67, 11.19], [5.22, 7.33, 2.68], [5.89, 0.57, 2.24], [9.58, 9.67, 1.83], [10.23, 4.86, 2.75], [10.44, 4.4, 10.78], [1.25, 8.43, 1.23], [1.87, 3.4, 6.81], [0.19, 1.12, 6.36], [7.78, 6.81, 7.66], [0.98, 5.66, 4.71], [9.41, 3.38, 5.37], [4.9, 7.16, 6.85], [3.14, 1.28, 2.41], [8.09, 4.12, 9.06], [6.75, 4.16, 5.01], [11.14, 10.32, 8.7]]}}, "density": {"method": "The volume that VASP's r²SCAN+rVV10 gave after the learned potential's quench.", "known_error": "It was 4% from the measured density (root mean square) in 45 oxide glasses and dense films.", "g_per_cm3": 2.13}, "thermal_conductivity": {"method": "Calculated by the harmonic theory of Allen and Feldman, in r²SCAN+rVV10 without spin, by our plane-wave PAW DFT code. That relaxed the cell's atoms again at its volume, to 0.003 eV/Å, and found its force constants by perturbation theory, at 500 eV and Γ. They were interpolated to 4×4×4 wavevectors, with the long-ranged forces of the Born charges. A mode's diffusivity sums its couplings to the others by the heat flux, and we gave that sum's delta function a Gaussian's standard deviation of 1.8 meV, which is four spacings of the lower half of the modes. The modes have Bose–Einstein statistics, and the structure is frozen at every temperature. Anharmonicity, the long free paths of sound waves, any electrons' heat and a film's interfaces are left out.", "known_error": "It usually reads low, and it failed its check on films. For about 55 bulk oxide glasses at room temperature, it gave a median 0.8 of the measured value, and 0.65 to 1.1 for eight in ten. About a quarter of those were measured as diffusivities, which we multiplied by our own heat capacities. For 19 oxide and nitride films the median was 0.8 too, but that range was 0.5 to 1.6, and it predicted the changes between one laboratory's films no better than assuming none. In–Zn and In–Ga–Zn oxides read 0.45 to 0.75, and no oxide of Hf or Zr could be checked. Other temperatures are nearly unchecked, and the cold values can be much lower still, as Si₃N₄'s was at 100 K.", "at_300_k_w_per_m_k": 0.839, "along_x_y_and_z_at_300_k_w_per_m_k": [0.861, 0.87, 0.786], "by_temperature_w_per_m_k": {"100 K": 0.388, "150 K": 0.549, "200 K": 0.67, "250 K": 0.764, "300 K": 0.839, "400 K": 0.948, "500 K": 1.02, "600 K": 1.07}}, "dielectric_response": {"method": "Perturbation theory in r²SCAN+rVV10 by our DFT code, on a shifted 2×2×2 mesh, with the ions' part from the harmonic modes at Γ. One soft mode can dominate that part in a cell.", "known_error": "These weren't themselves checked against measurements. In 356 oxide cells both constants were a median 2% above those of a method in VASP, whose static constant erred by about 25% against measured oxides. That one was 1.6 to 1.8 times too high for five of nine films with much La or Zr, and only 0.4 to 0.6 of the four highest measured constants, those of Nb₂O₅, SrTa₂O₆, LaLuO₃ and a bismuth borate.", "electronic_dielectric_constant": 2.33, "static_dielectric_constant": 4.02, "mean_born_charges_e": {"B": 2.17, "N": -1.92, "O": -1.63, "Si": 3.22}}, "run_times": ["r²SCAN+rVV10 relaxation, perturbation theory with a field and Allen–Feldman sums in our DFT code (103 atoms): 400 s on 16 vCPUs (AMD EPYC)."]}